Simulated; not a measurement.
{"material": "amorphous Ca₂Sc₂O₅ on SiGe", "family": "amorphous insulators on silicon, germanium and other cubic channels", "design": {"channel": "SiGe", "host": "Ca", "guest": "Sc", "share": 0.5, "nitrogen": 0}, "what": "one periodic stack of amorphous Ca₂Sc₂O₅ and SiGe(001), with two interfaces", "formula": "Ca28Sc28Ge44O86Si44", "method": "A stack is periodic, with two abrupt interfaces on SiGe(001), and has no native oxide, interlayer, hydrogen or fixed charge. The insulator has just enough extra anions to take the electrons of the faces' cut bonds. The channel is an unstrained, ordered cell of eight atoms, and not a random alloy. The insulator was melted and quenched between the faces by the learned potential PET-MAD, with every mass set to 25 u, under restraints that keep the channel whole, its back bonds free of anions, the anions apart and the film unpolarised. Then r²SCAN relaxed it for up to about eight steps at one k-point, with the channel's inner planes held, and lined up the two sides by the potentials at their atoms. The insulator's edges are medians over 6 cells of the glass alone, which PET-MAD quenched and r²SCAN relaxed. They are from PBE0 with 1/ε∞ of exact exchange, in one snapshot of PET-MAD's zero-point and 300 K vibrations. The channel's edges are HSE06's at r²SCAN's lattice, with the valence edge raised as spin–orbit coupling raises r²SCAN's. The code is our DFT code, but for the channel's lattice and spin–orbit shift and the glass's ε∞, which are VASP's.", "check_against_measurements": {"summary": "This method failed its check, against internal photoemission from one group on 12 channels and photoemission from seven groups on silicon. Between channels, a change in the insulator's conduction edge over the channel's valence edge was 0.68 eV off (root mean square), where 0.5 was allowed and predicting no change gives 0.70. A change of insulator was 0.69 eV off for electrons, against 0.64, and 0.87 for holes, against 0.92. Without silica, both were about twice as far off as predicting no change. Against internal photoemission, the conduction edges of insulators other than silica lay 0.5 eV too low on silicon, on average, and 0.5 eV too high on germanium. Barriers for holes were 0.7 eV too high on average, and Al₂O₃'s and HfO₂'s on silicon 0.9 to 2.3 eV too high. Nine of the alloy channels weren't compared, SiGe among them. The channel's gap, which the barrier for electrons subtracts, is unchecked, as are the density, the permittivity and the bonds.", "properties": {}}, "caveats": ["The potential feels no long-range field, and it sets where the ions near the interface end up, and so the interface's dipole. Melting eight pairs again in r²SCAN moved their mean barriers by up to 0.7 eV, and the standard errors leave that out.", "A stack has a gap if r²SCAN gives it over 0.3 eV at its one k-point. The others are averaged in, and the mean is unsound if they are the majority.", "By our own rule, a cell is partly crystallised if its cations' strongest Bragg peak is over half a perfect crystal's. Glassy ones have 0.15 to 0.4 of it, and some lie between.", "The hybrid's gaps of these glasses can miss those of real films by about 2 eV either way. Silica's is 9.9 eV against a measured 8.9 (Afanas'ev and Stesmans, 2000)."], "this_stack": {"electron_barrier_ev": 2.14, "hole_barrier_ev": 2.63, "r2scan_gap_at_one_k_point_ev": 1.112}, "mean_of_all_stacks": {"electron_barrier_ev": 2.168, "hole_barrier_ev": 2.602, "percent_with_a_gap": 100.0}, "partly_crystallised": false, "strongest_bragg_peak_of_the_cations": 0.204, "mean_atom_of_the_channel_faces": {"bonds_to_insulator_anions": 2.0, "bonds_to_insulator_cations": 0.0, "bonds_along_the_face": 0.0, "share_with_under_four_bonds": 0.0}, "largest_force_left_ev_angstrom": 0.136, "quench_ps": 13.8, "structure_from_learned_potential": {"lattice_angstrom": [[11.106, 0.0, 0.0], [0.0, 11.106, 0.0], [0.0, 0.0, 33.97]], "sites_fractional": [["Si", 0.0262, 0.0235, 0.4085], ["Ge", 0.2222, 0.2492, 0.406], ["Si", 0.9803, 0.5012, 0.4097], ["Ge", 0.2677, 0.7813, 0.4139], ["Si", 0.4883, 0.9868, 0.4113], ["Ge", 0.7723, 0.2822, 0.4053], ["Si", 0.5201, 0.5164, 0.4129], ["Ge", 0.738, 0.7321, 0.4116], ["Si", 0.1087, 0.386, 0.3668], ["Ge", 0.3824, 0.1313, 0.3709], ["Si", 0.1256, 0.8803, 0.3689], ["Ge", 0.3795, 0.6291, 0.3733], ["Si", 0.6189, 0.3847, 0.3673], ["Ge", 0.8862, 0.1298, 0.3678], ["Si", 0.6208, 0.8753, 0.3708], ["Ge", 0.8788, 0.6328, 0.3669], ["Si", 0.0035, 0.2534, 0.3254], ["Ge", 0.2519, 0.0064, 0.3282], ["Si", 0.0066, 0.7542, 0.3275], ["Ge", 0.2493, 0.5053, 0.3295], ["Si", 0.5039, 0.2513, 0.3279], ["Ge", 0.7478, 0.0009, 0.3293], ["Si", 0.5031, 0.7495, 0.3287], ["Ge", 0.7493, 0.5048, 0.3266], ["Si", 0.1223, 0.125, 0.2861], ["Ge", 0.3778, 0.375, 0.2861], ["Si", 0.1223, 0.625, 0.2861], ["Ge", 0.3778, 0.875, 0.2861], ["Si", 0.6223, 0.125, 0.2861], ["Ge", 0.8778, 0.375, 0.2861], ["Si", 0.6223, 0.625, 0.2861], ["Ge", 0.8778, 0.875, 0.2861], ["Si", 0.0027, 0.0, 0.2452], ["Ge", 0.2472, 0.25, 0.2452], ["Si", 0.0027, 0.5, 0.2452], ["Ge", 0.2472, 0.75, 0.2452], ["Si", 0.5027, 0.0, 0.2452], ["Ge", 0.7472, 0.25, 0.2452], ["Si", 0.5027, 0.5, 0.2452], ["Ge", 0.7472, 0.75, 0.2452], ["Si", 0.1223, 0.375, 0.2043], ["Ge", 0.3778, 0.125, 0.2043], ["Si", 0.1223, 0.875, 0.2043], ["Ge", 0.3778, 0.625, 0.2043], ["Si", 0.6223, 0.375, 0.2043], ["Ge", 0.8778, 0.125, 0.2043], ["Si", 0.6223, 0.875, 0.2043], ["Ge", 0.8778, 0.625, 0.2043], ["Si", 0.0027, 0.25, 0.1635], ["Ge", 0.2472, 0.0, 0.1635], ["Si", 0.0027, 0.75, 0.1635], ["Ge", 0.2472, 0.5, 0.1635], ["Si", 0.5027, 0.25, 0.1635], ["Ge", 0.7472, 0.0, 0.1635], ["Si", 0.5027, 0.75, 0.1635], ["Ge", 0.7472, 0.5, 0.1635], ["Si", 0.1223, 0.125, 0.1226], ["Ge", 0.3778, 0.375, 0.1226], ["Si", 0.1223, 0.625, 0.1226], ["Ge", 0.3778, 0.875, 0.1226], ["Si", 0.6223, 0.125, 0.1226], ["Ge", 0.8778, 0.375, 0.1226], ["Si", 0.6223, 0.625, 0.1226], ["Ge", 0.8778, 0.875, 0.1226], ["Si", 0.0047, 0.0015, 0.083], ["Ge", 0.2454, 0.2516, 0.08], ["Si", 0.0109, 0.4972, 0.08], ["Ge", 0.2509, 0.7469, 0.0797], ["Si", 0.5028, 0.0028, 0.0804], ["Ge", 0.749, 0.2469, 0.0803], ["Si", 0.5061, 0.498, 0.08], ["Ge", 0.7499, 0.7498, 0.0823], ["Si", 0.1232, 0.3705, 0.0342], ["Ge", 0.3847, 0.136, 0.0395], ["Si", 0.1303, 0.8865, 0.0424], ["Ge", 0.3858, 0.6247, 0.0373], ["Si", 0.6261, 0.3696, 0.038], ["Ge", 0.8875, 0.1258, 0.0408], ["Si", 0.624, 0.8743, 0.0408], ["Ge", 0.9005, 0.6419, 0.0431], ["Si", 0.0214, 0.2168, 0.9936], ["Ge", 0.2474, 0.0187, 0.9993], ["Si", 0.9964, 0.7919, 0.0], ["Ge", 0.2756, 0.482, 0.994], ["Si", 0.4845, 0.2684, 0.9939], ["Ge", 0.7699, 0.9833, 0.0016], ["Si", 0.5377, 0.7283, 0.9986], ["Ge", 0.7649, 0.515, 0.0078], ["Sc", 0.7074, 0.0556, 0.5797], ["Ca", 0.0488, 0.3561, 0.6523], ["O", 0.7957, 0.4965, 0.8118], ["O", 0.5098, 0.7655, 0.9532], ["Ca", 0.4265, 0.8519, 0.8229], ["O", 0.071, 0.7504, 0.9622], ["Ca", 0.8838, 0.3004, 0.8243], ["O", 0.8037, 0.7559, 0.4582], ["O", 0.1733, 0.2078, 0.6813], ["Sc", 0.4781, 0.0053, 0.504], ["O", 0.941, 0.2404, 0.9545], ["Ca", 0.6603, 0.7629, 0.749], ["O", 0.3027, 0.772, 0.5679], ["O", 0.397, 0.5818, 0.6404], ["O", 0.3949, 0.2555, 0.6016], ["O", 0.4816, 0.4505, 0.4531], ["Ca", 0.7157, 0.8215, 0.5141], ["O", 0.9732, 0.1866, 0.4996], ["O", 0.2825, 0.7827, 0.8671], ["Ca", 0.3953, 0.5678, 0.7621], ["O", 0.7669, 0.1344, 0.8074], ["Ca", 0.4214, 0.1062, 0.7369], ["O", 0.8856, 0.8774, 0.9851], ["O", 0.0436, 0.6935, 0.6015], ["O", 0.873, 0.4054, 0.6319], ["Ca", 0.1986, 0.1489, 0.4939], ["Ca", 0.5179, 0.9875, 0.9349], ["Ca", 0.3862, 0.3226, 0.6642], ["O", 0.0283, 0.7374, 0.8732], ["Sc", 0.9742, 0.0844, 0.5512], ["O", 0.0256, 0.9159, 0.5414], ["O", 0.6436, 0.6242, 0.9939], ["Sc", 0.7038, 0.7788, 0.6261], ["Sc", 0.4735, 0.0977, 0.614], ["O", 0.306, 0.981, 0.5098], ["Ca", 0.9086, 0.9744, 0.6845], ["O", 0.8671, 0.7978, 0.651], ["Sc", 0.1559, 0.7333, 0.8236], ["O", 0.362, 0.2921, 0.5235], ["O", 0.2774, 0.9777, 0.7158], ["O", 0.4635, 0.1305, 0.672], ["Ca", 0.5038, 0.3432, 0.9047], ["O", 0.0745, 0.8768, 0.8036], ["O", 0.1403, 0.1559, 0.5631], ["O", 0.3347, 0.2322, 0.7803], ["O", 0.874, 0.4046, 0.4251], ["O", 0.0856, 0.9292, 0.64], ["Sc", 0.3165, 0.4324, 0.4919], ["O", 0.3853, 0.8895, 0.4241], ["O", 0.2933, 0.4539, 0.7151], ["Sc", 0.3515, 0.7638, 0.512], ["Sc", 0.059, 0.7459, 0.6616], ["Ca", 0.2126, 0.5899, 0.5733], ["O", 0.7992, 0.4171, 0.7228], ["Sc", 0.4882, 0.2775, 0.803], ["Sc", 0.6958, 0.8216, 0.8515], ["O", 0.0558, 0.5627, 0.6771], ["Sc", 0.9343, 0.7961, 0.7641], ["Sc", 0.5528, 0.581, 0.6682], ["Ca", 0.5953, 0.9757, 0.6827], ["O", 0.3512, 0.5869, 0.5167], ["Ca", 0.5371, 0.2912, 0.5573], ["O", 0.2254, 0.3171, 0.453], ["Sc", 0.949, 0.8467, 0.5923], ["O", 0.5363, 0.2138, 0.8557], ["O", 0.6841, 0.4187, 0.897], ["O", 0.8333, 0.5009, 0.9601], ["O", 0.581, 0.7209, 0.8149], ["Ca", 0.3656, 0.664, 0.9135], ["O", 0.824, 0.4732, 0.5228], ["O", 0.8172, 0.2051, 0.8853], ["O", 0.3974, 0.379, 0.977], ["O", 0.8421, 0.7946, 0.8184], ["O", 0.8169, 0.9198, 0.7445], ["O", 0.5373, 0.0887, 0.5508], ["Sc", 0.2173, 0.0406, 0.6645], ["O", 0.8809, 0.033, 0.5983], ["O", 0.7268, 0.027, 0.9538], ["O", 0.1306, 0.1176, 0.4239], ["O", 0.0284, 0.0042, 0.8948], ["O", 0.0074, 0.3575, 0.7758], ["O", 0.5188, 0.8327, 0.5096], ["O", 0.2919, 0.74, 0.78], ["Ca", 0.036, 0.5802, 0.9303], ["O", 0.2412, 0.7341, 0.6802], ["Ca", 0.1625, 0.8775, 0.9161], ["O", 0.3106, 0.9604, 0.9557], ["O", 0.8445, 0.6615, 0.7382], ["Ca", 0.7107, 0.4588, 0.4729], ["O", 0.7934, 0.7705, 0.5721], ["O", 0.6134, 0.9477, 0.6155], ["O", 0.2161, 0.7613, 0.4626], ["O", 0.6524, 0.204, 0.6044], ["O", 0.0213, 0.6278, 0.7983], ["O", 0.6946, 0.6001, 0.6302], ["O", 0.5644, 0.5891, 0.7286], ["Ca", 0.6587, 0.5963, 0.9274], ["Sc", 0.2163, 0.8244, 0.7319], ["Sc", 0.6294, 0.4135, 0.7374], ["O", 0.1292, 0.1225, 0.9822], ["O", 0.5879, 0.2366, 0.756], ["Sc", 0.9611, 0.9004, 0.8509], ["O", 0.7349, 0.2455, 0.4551], ["O", 0.7543, 0.1043, 0.6956], ["O", 0.0293, 0.5636, 0.449], ["O", 0.8014, 0.9626, 0.8752], ["Sc", 0.8807, 0.072, 0.9181], ["O", 0.4951, 0.5513, 0.8843], ["Sc", 0.6187, 0.5506, 0.8393], ["Ca", 0.8465, 0.5465, 0.584], ["O", 0.7828, 0.0272, 0.5219], ["O", 0.0451, 0.8309, 0.7169], ["O", 0.5707, 0.7737, 0.6698], ["Sc", 0.7155, 0.075, 0.7537], ["Sc", 0.8389, 0.3662, 0.9158], ["Sc", 0.8384, 0.1047, 0.4744], ["O", 0.5236, 0.1962, 0.9551], ["Ca", 0.9958, 0.3997, 0.4965], ["Ca", 0.2156, 0.9514, 0.5698], ["Ca", 0.0113, 0.7772, 0.4722], ["Sc", 0.901, 0.6165, 0.8458], ["Sc", 0.6815, 0.1039, 0.8561], ["O", 0.1636, 0.4248, 0.5327], ["O", 0.9458, 0.4684, 0.8824], ["O", 0.6359, 0.6052, 0.4256], ["Sc", 0.2428, 0.3047, 0.5725], ["O", 0.5664, 0.9666, 0.7519], ["O", 0.5503, 0.044, 0.4494], ["O", 0.5267, 0.4521, 0.7975], ["O", 0.2096, 0.425, 0.6198], ["O", 0.3335, 0.9874, 0.6219], ["Sc", 0.2406, 0.5498, 0.6701], ["O", 0.563, 0.9468, 0.8658], ["O", 0.951, 0.9731, 0.446], ["O", 0.2322, 0.54, 0.9477], ["Ca", 0.8457, 0.5626, 0.6772], ["Ca", 0.7317, 0.2812, 0.6596], ["Ca", 0.1782, 0.3024, 0.7461], ["O", 0.5728, 0.3987, 0.681], ["Sc", 0.9092, 0.5037, 0.7641], ["Ca", 0.3879, 0.7888, 0.631], ["O", 0.7408, 0.6654, 0.875]]}, "structure_after_r2scan": {"lattice_angstrom": [[11.106, 0.0, 0.0], [0.0, 11.106, 0.0], [0.0, 0.0, 33.97]], "sites_fractional": [["Si", 0.0211, 0.0195, 0.4072], ["Ge", 0.2184, 0.2424, 0.4053], ["Si", 0.9758, 0.4961, 0.4102], ["Ge", 0.2628, 0.7805, 0.413], ["Si", 0.4846, 0.9822, 0.4105], ["Ge", 0.7686, 0.2786, 0.4042], ["Si", 0.5149, 0.5145, 0.4121], ["Ge", 0.733, 0.7278, 0.4115], ["Si", 0.1076, 0.382, 0.3672], ["Ge", 0.381, 0.1302, 0.3711], ["Si", 0.1222, 0.8777, 0.368], ["Ge", 0.3749, 0.6289, 0.3731], ["Si", 0.6164, 0.3825, 0.3671], ["Ge", 0.8824, 0.1283, 0.367], ["Si", 0.6183, 0.8715, 0.3706], ["Ge", 0.8766, 0.6305, 0.3673], ["Si", 0.0015, 0.2522, 0.3252], ["Ge", 0.2507, 0.0046, 0.3279], ["Si", 0.0039, 0.7517, 0.327], ["Ge", 0.2473, 0.5027, 0.3291], ["Si", 0.502, 0.2498, 0.3274], ["Ge", 0.7455, 0.9978, 0.3288], ["Si", 0.5006, 0.7474, 0.3283], ["Ge", 0.7478, 0.5024, 0.3265], ["Si", 0.1223, 0.125, 0.2861], ["Ge", 0.3778, 0.375, 0.2861], ["Si", 0.1223, 0.625, 0.2861], ["Ge", 0.3778, 0.875, 0.2861], ["Si", 0.6223, 0.125, 0.2861], ["Ge", 0.8778, 0.375, 0.2861], ["Si", 0.6223, 0.625, 0.2861], ["Ge", 0.8778, 0.875, 0.2861], ["Si", 0.0027, 0.0, 0.2452], ["Ge", 0.2472, 0.25, 0.2452], ["Si", 0.0027, 0.5, 0.2452], ["Ge", 0.2472, 0.75, 0.2452], ["Si", 0.5027, 0.0, 0.2452], ["Ge", 0.7472, 0.25, 0.2452], ["Si", 0.5027, 0.5, 0.2452], ["Ge", 0.7472, 0.75, 0.2452], ["Si", 0.1223, 0.375, 0.2043], ["Ge", 0.3778, 0.125, 0.2043], ["Si", 0.1223, 0.875, 0.2043], ["Ge", 0.3778, 0.625, 0.2043], ["Si", 0.6223, 0.375, 0.2043], ["Ge", 0.8778, 0.125, 0.2043], ["Si", 0.6223, 0.875, 0.2043], ["Ge", 0.8778, 0.625, 0.2043], ["Si", 0.0027, 0.25, 0.1635], ["Ge", 0.2472, 0.0, 0.1635], ["Si", 0.0027, 0.75, 0.1635], ["Ge", 0.2472, 0.5, 0.1635], ["Si", 0.5027, 0.25, 0.1635], ["Ge", 0.7472, 0.0, 0.1635], ["Si", 0.5027, 0.75, 0.1635], ["Ge", 0.7472, 0.5, 0.1635], ["Si", 0.1223, 0.125, 0.1226], ["Ge", 0.3778, 0.375, 0.1226], ["Si", 0.1223, 0.625, 0.1226], ["Ge", 0.3778, 0.875, 0.1226], ["Si", 0.6223, 0.125, 0.1226], ["Ge", 0.8778, 0.375, 0.1226], ["Si", 0.6223, 0.625, 0.1226], ["Ge", 0.8778, 0.875, 0.1226], ["Si", 0.0042, 0.9995, 0.0834], ["Ge", 0.2428, 0.2511, 0.0808], ["Si", 0.0092, 0.4972, 0.0803], ["Ge", 0.2513, 0.7449, 0.0801], ["Si", 0.5024, 0.0, 0.0811], ["Ge", 0.7475, 0.2473, 0.0807], ["Si", 0.5056, 0.4956, 0.0796], ["Ge", 0.7482, 0.7491, 0.0827], ["Si", 0.1161, 0.3651, 0.0345], ["Ge", 0.3778, 0.128, 0.0415], ["Si", 0.1262, 0.8792, 0.0428], ["Ge", 0.3803, 0.6186, 0.0367], ["Si", 0.6232, 0.3644, 0.0367], ["Ge", 0.8804, 0.1194, 0.0418], ["Si", 0.6176, 0.8669, 0.0407], ["Ge", 0.8952, 0.639, 0.0435], ["Si", 0.0155, 0.2068, 0.9955], ["Ge", 0.2412, 0.0111, 0.0004], ["Si", 0.9911, 0.7856, 0.0005], ["Ge", 0.2678, 0.473, 0.9944], ["Si", 0.4748, 0.2567, 0.9958], ["Ge", 0.7639, 0.9748, 0.003], ["Si", 0.5325, 0.7181, 0.9979], ["Ge", 0.7629, 0.5112, 0.0078], ["Sc", 0.6913, 0.0423, 0.5794], ["Ca", 0.029, 0.3409, 0.6518], ["O", 0.7683, 0.4769, 0.8122], ["O", 0.4976, 0.7501, 0.9525], ["Ca", 0.4022, 0.8374, 0.8232], ["O", 0.0616, 0.7368, 0.9627], ["Ca", 0.867, 0.2843, 0.8264], ["O", 0.7976, 0.755, 0.458], ["O", 0.1519, 0.1917, 0.681], ["Sc", 0.4654, 0.9956, 0.5026], ["O", 0.9342, 0.2241, 0.9561], ["Ca", 0.6346, 0.7493, 0.7457], ["O", 0.288, 0.762, 0.5671], ["O", 0.3742, 0.5713, 0.6389], ["O", 0.3758, 0.2384, 0.6014], ["O", 0.472, 0.4481, 0.4518], ["Ca", 0.705, 0.812, 0.5138], ["O", 0.9598, 0.175, 0.4975], ["O", 0.2644, 0.7582, 0.8675], ["Ca", 0.3672, 0.5504, 0.759], ["O", 0.7504, 0.1173, 0.8082], ["Ca", 0.4, 0.088, 0.7366], ["O", 0.8862, 0.878, 0.9853], ["O", 0.0321, 0.6819, 0.602], ["O", 0.8525, 0.3902, 0.632], ["Ca", 0.1832, 0.1399, 0.4927], ["Ca", 0.5055, 0.9719, 0.9366], ["Ca", 0.3628, 0.3027, 0.6639], ["O", 0.0074, 0.7133, 0.874], ["Sc", 0.956, 0.0679, 0.5485], ["O", 0.0105, 0.8982, 0.5399], ["O", 0.643, 0.6202, 0.9929], ["Sc", 0.6859, 0.7636, 0.6255], ["Sc", 0.4554, 0.0808, 0.6135], ["O", 0.2933, 0.9727, 0.5088], ["Ca", 0.8911, 0.9562, 0.6868], ["O", 0.8481, 0.7829, 0.6511], ["Sc", 0.1337, 0.7102, 0.824], ["O", 0.35, 0.2835, 0.524], ["O", 0.2537, 0.9619, 0.716], ["O", 0.4452, 0.1126, 0.6718], ["Ca", 0.4849, 0.3212, 0.9075], ["O", 0.0534, 0.8557, 0.8054], ["O", 0.123, 0.1423, 0.5609], ["O", 0.313, 0.2153, 0.78], ["O", 0.8688, 0.3994, 0.4248], ["O", 0.0638, 0.9144, 0.6411], ["Sc", 0.3047, 0.4226, 0.4919], ["O", 0.3783, 0.8898, 0.4241], ["O", 0.2692, 0.4345, 0.7133], ["Sc", 0.341, 0.7529, 0.5116], ["Sc", 0.0385, 0.7303, 0.6619], ["Ca", 0.202, 0.5779, 0.5729], ["O", 0.7735, 0.401, 0.7224], ["Sc", 0.4662, 0.2628, 0.8028], ["Sc", 0.6745, 0.8069, 0.8519], ["O", 0.0339, 0.5467, 0.6764], ["Sc", 0.9103, 0.7769, 0.7652], ["Sc", 0.5307, 0.5658, 0.6668], ["Ca", 0.5807, 0.9625, 0.6818], ["O", 0.3397, 0.5768, 0.5171], ["Ca", 0.5214, 0.2771, 0.5585], ["O", 0.22, 0.307, 0.4525], ["Sc", 0.934, 0.8335, 0.5925], ["O", 0.5266, 0.2065, 0.8554], ["O", 0.6606, 0.3779, 0.9236], ["O", 0.8415, 0.4968, 0.9619], ["O", 0.5577, 0.7117, 0.8134], ["Ca", 0.3585, 0.6401, 0.9116], ["O", 0.807, 0.4566, 0.5229], ["O", 0.803, 0.1889, 0.8866], ["O", 0.3884, 0.3679, 0.9789], ["O", 0.8215, 0.7764, 0.8201], ["O", 0.7946, 0.9022, 0.7455], ["O", 0.5237, 0.0756, 0.5502], ["Sc", 0.196, 0.0245, 0.6642], ["O", 0.866, 0.0177, 0.5963], ["O", 0.7149, 0.0149, 0.9555], ["O", 0.1289, 0.1098, 0.4225], ["O", 0.0129, 0.9806, 0.8964], ["O", 0.984, 0.3403, 0.7761], ["O", 0.5075, 0.8239, 0.5088], ["O", 0.2683, 0.7209, 0.7803], ["Ca", 0.022, 0.5677, 0.9293], ["O", 0.2198, 0.7177, 0.6809], ["Ca", 0.1547, 0.8612, 0.9172], ["O", 0.3002, 0.9508, 0.9565], ["O", 0.8196, 0.6438, 0.739], ["Ca", 0.6964, 0.4452, 0.4721], ["O", 0.7778, 0.7565, 0.5722], ["O", 0.5964, 0.9326, 0.6149], ["O", 0.2106, 0.7545, 0.4612], ["O", 0.634, 0.1873, 0.6055], ["O", 0.9967, 0.6069, 0.7988], ["O", 0.6748, 0.5847, 0.6298], ["O", 0.5398, 0.5731, 0.7273], ["Ca", 0.647, 0.5711, 0.9276], ["Sc", 0.1937, 0.8079, 0.7325], ["Sc", 0.6025, 0.3971, 0.7362], ["O", 0.1259, 0.1171, 0.9838], ["O", 0.566, 0.2197, 0.7562], ["Sc", 0.9426, 0.8781, 0.853], ["O", 0.7279, 0.2383, 0.4532], ["O", 0.7384, 0.0891, 0.6965], ["O", 0.0217, 0.5557, 0.4504], ["O", 0.7826, 0.9442, 0.8772], ["Sc", 0.866, 0.0525, 0.9191], ["O", 0.4894, 0.522, 0.8826], ["Sc", 0.5933, 0.5437, 0.8337], ["Ca", 0.8253, 0.5299, 0.584], ["O", 0.7721, 0.0185, 0.5207], ["O", 0.0222, 0.8124, 0.7182], ["O", 0.5538, 0.7585, 0.6701], ["Sc", 0.6956, 0.0602, 0.7542], ["Sc", 0.8271, 0.3437, 0.9217], ["Sc", 0.8255, 0.0935, 0.472], ["O", 0.5013, 0.1745, 0.958], ["Ca", 0.9807, 0.3885, 0.4968], ["Ca", 0.2005, 0.9408, 0.5679], ["Ca", 0.006, 0.7748, 0.4731], ["Sc", 0.8765, 0.5965, 0.8463], ["Sc", 0.6662, 0.0899, 0.8571], ["O", 0.1509, 0.4136, 0.5316], ["O", 0.9167, 0.4507, 0.883], ["O", 0.6313, 0.601, 0.4259], ["Sc", 0.2257, 0.2906, 0.5714], ["O", 0.547, 0.9524, 0.7502], ["O", 0.5479, 0.0353, 0.4492], ["O", 0.4989, 0.438, 0.7946], ["O", 0.1903, 0.4089, 0.6192], ["O", 0.3124, 0.9731, 0.6214], ["Sc", 0.2179, 0.5334, 0.6686], ["O", 0.5429, 0.9333, 0.8658], ["O", 0.9479, 0.9675, 0.4449], ["O", 0.2236, 0.5258, 0.9475], ["Ca", 0.8248, 0.5464, 0.6774], ["Ca", 0.7121, 0.266, 0.6606], ["Ca", 0.1543, 0.2832, 0.7459], ["O", 0.5483, 0.3825, 0.6798], ["Sc", 0.8826, 0.4843, 0.7643], ["Ca", 0.3667, 0.7763, 0.6314], ["O", 0.7136, 0.6442, 0.8732]]}, "definitions": "The barrier for holes is the channel's valence edge less the insulator's, and that for electrons is the insulator's conduction edge less the channel's. By our own rule, the glass's valence edge passes over one filled level for every 20 anions, which in oxides usually puts it 0.2 to 0.7 eV under the highest, and with nitrogen can put it further. Its conduction edge passes over up to as many empty levels that are spread over fewer than ten atoms.", "run_times": ["r²SCAN and HSE06 on the channel's crystal in our DFT code (8 atoms): 40 s on 16 vCPUs (AMD EPYC).", "melt, quench and vibrations of the glass with PET-MAD, 6 runs (108 atoms): 1,427 to 1,481 s each on 4 vCPUs (Intel Xeon).", "r²SCAN relaxation of the glass in our DFT code, 6 runs (108 atoms): 115 to 456 s each on 16 vCPUs (AMD EPYC).", "levels of the glass in our DFT code, once with HSE06 and twice with dielectric-dependent PBE0, 6 runs (108 atoms): 247 to 586 s each on 16 vCPUs (AMD EPYC, Intel Xeon).", "melt and quench of the insulator on the channel with PET-MAD, 10 runs (230 atoms): 980 to 1,509 s each on 16 vCPUs (AMD EPYC, Intel Xeon).", "r²SCAN relaxation of the stack in our DFT code, 10 runs (230 atoms): 177 to 952 s each on 16 vCPUs (AMD EPYC, Intel Xeon)."]}